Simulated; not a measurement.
{"formula": "CuMg9O10", "space_group": "C2/m", "property": "effective masses", "method": {"name": "r²SCAN without spin–orbit coupling or phonons, as the bare bands' conductivity masses, averaged over each edge's carriers at 300 K", "program": "The DFT code and BoltzTraP2 26.3.1"}, "notes": ["A carrier's mass is the harmonic mean over directions.", "The distance to the next band is the least at one k-point, among the states within 0.1 eV of the edge.", "The moments are held in their order, which a real crystal may have lost at 300 K. Another order, even of nearly the same energy, can halve or double a heavy mass.", "Values are capped at 50 mₑ. A heavier mass is only rough, and the interpolation's noise can make it far too light.", "The calculated cell is nearly 20 copies of a smaller one. That folds the bands, so the next band can be the same one, brought from another wavevector.", "The remaining notes are on the crystal's structure and ground state.", "r²SCAN can choose the wrong magnetic order, or give one to a crystal that really has none."], "caution": "Some of these results are doubtful; see the notes after them.", "structure": {"cell": {"a": 12.826, "b": 2.993, "c": 9.899, "beta": 101.32}, "sites": [["Cu", "2a", 0, 0, 0], ["Mg", "2d", 0, 0.5, 0.5], ["Mg", "4i", 0.1009, 0, 0.3022], ["Mg", "4i", 0.1995, 0, 0.6004], ["Mg", "4i", 0.3023, 0, 0.898], ["Mg", "4i", 0.403, 0, 0.2004], ["O", "4i", 0.0498, 0, 0.6493], ["O", "4i", 0.1468, 0, 0.9523], ["O", "4i", 0.2517, 0, 0.2484], ["O", "4i", 0.3491, 0, 0.5487], ["O", "4i", 0.4468, 0, 0.8408]], "relaxed_in": "r²SCAN", "starting_structure": "a calculated one from the Materials Project"}, "values": {"electron_mass_mₑ": 25, "electron_masses_by_direction_mₑ": {"along b": 8.8, "at 20° from c": "over 50", "at 20° from the normal to the bc plane": "over 50"}, "electron_density_of_states_mass_mₑ": 12, "effective_density_of_conduction_states_at_300_K_per_cm3": 1.1e+21, "distance_to_the_next_conduction_band_of_its_spin_eV": 3.05, "hole_mass_mₑ": 8.4, "hole_masses_by_direction_mₑ": {"along b": 2.8, "at 25° from the normal to the ab plane": "over 50", "at 25° from a": "over 50"}, "hole_density_of_states_mass_mₑ": 8.6, "effective_density_of_valence_states_at_300_K_per_cm3": 6.3e+20, "distance_to_the_next_valence_band_of_its_spin_eV": 0.5}, "ground_state": {"method": "r²SCAN", "program": "dft", "energy_above_hull_meV_per_atom": 29, "magnetic_order": "antiferromagnetic"}, "notes_on_the_results": {"notes": ["Electrons: 8.77 mₑ along b, 300 at 20° from c and 740 at 20° from the normal to the bc plane, with a harmonic mean of 25.3. Their density-of-states mass, with all bands and valleys, is 12.3 mₑ. At the edge's own wavevector, the next band of its spin lies 3.69 eV higher. Among the states within 0.1 eV of the edge, that vertical distance falls to about 3.05 eV.", "Holes: 2.82 mₑ along b, 1000 at 25° from the normal to the ab plane and over 100000 at 25° from a, with a harmonic mean of 8.44. Their density-of-states mass, with all bands and valleys, is 8.57 mₑ. At the edge's own wavevector, the next band of its spin lies 0.55 eV lower. Among the states within 0.1 eV of the edge, that vertical distance falls to about 0.50 eV.", "The gap of these bands, 0.64 eV, is well under HSE06's, 3.16, but HSE06 can overstate the gaps of such compounds, so either may be the nearer.", "The remaining notes are on the crystal's structure and ground state.", "Without a U, the gap in r²SCAN of a compound with moments on an open d shell can be several times too narrow."], "on_the_method": {"known_error": "We have no test on magnets or on bands as narrow as its electrons' and holes', whose masses depend strongly on the functional, and whose real carriers often hop as small polarons."}}, "run_times": {"this_property": ["r²SCAN single point with band energies, 4 runs (40 atoms, 135 k-points, spin-polarised): from 69 s (bands at 139 k-points) to 11 min (bands at 320 k-points) on 16 vCPUs, summing to 20 min.", "BoltzTraP2, band interpolation and Boltzmann transport (40 atoms, 4 bands, 155 irreducible k-points): 2 s on 4 vCPUs (AMD EPYC).", "Together these used 5.4 vCPU-hours."]}}